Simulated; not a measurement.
{"title": "Selective deposition: the packing of a layer of EtOH [ethanol] on hydroxylated monoclinic ZrO₂(-111), with 4.5 bridging OH per nm²", "series": [{"series": "Selective deposition: a layer of EtOH [ethanol] on each surface", "what_changes": "the surface"}, {"series": "Selective deposition: a layer of each inhibitor on hydroxylated monoclinic ZrO₂(-111), with 4.5 bridging OH per nm²", "what_changes": "the inhibitor"}], "layer": "a layer of C₂H₅O from EtOH, held by O–Zr bonds, in place of some of the face's OH", "equation": "EtOH + OH* → C₂H₅O* + H₂O", "notation": "A star marks what is bound to the surface.", "method": {"slab": "The slab was cut from the bulk crystal, with 3 trilayers, of which the lowest is held. Water was split on it, at places that were sought with the learned potential PET-MAD and ranked in r²SCAN+rVV10. Its back has the same ending, which is held too. For this record DFT relaxed all but the 45 held atoms of the slab's 126 (Zr₃₆H₁₂O₇₈), in a periodic cell of 11.97 by 12.18 Å at 114° (1.33 nm²) that is 27.5 Å high.", "dft": "Plane-wave PAW DFT, with a cutoff of 540 eV (around which the plane waves fade out), the Γ point alone, Gaussian smearing of 0.01 eV and a dipole correction. Each gas is one molecule in a box, at the same cutoff. Structures were converged on r²SCAN+rVV10's own forces, nearly always to 0.04 eV/Å, and to 0.1 unless a doubt says otherwise, by our optimiser, in which a learned potential only chooses the next point. Each energy is then a single point with a search for lower electronic states, magnetic ones included. The values in HSE06-D3(BJ), optB88-vdW, rev-vdW-DF2 and ωB97M-V are such single points on r²SCAN+rVV10's structures, and not those methods' own minima or saddles.", "form": "Its form is the product of a first reaction on the clean face: condensation of its O–H with the face's O–H group. Our rule on r²SCAN+rVV10's rates picked it as the likeliest to last, of the forms that were calculated.", "search": "Molecules were added one at a time, from 477 starts in all, which the potential PET-MAD (PET-MAD-S 1.6, learned from r²SCAN without spin), with D3(BJ) added, relaxed and ranked. In that search each took the lowest site that was left, and the earlier ones kept theirs, though DFT may have preferred other sites at each coverage. The best were also annealed from 450 K with a second learned potential. At each listed coverage DFT took a few steps from the best few of each search, and relaxed the lowest. A lower packing may exist."}, "known_errors": ["This method's transition states missed our check against measurements: r²SCAN+rVV10 put 18 of 19, mostly of small molecules on silicon and metals, lower against the gas than experiments do, and was off by 0.38 eV on average (76% of their mean size, or 3.7 decades in a rate at 250 °C), and rev-vdW-DF2 by 0.30 eV (59%). A second check judged r²SCAN+rVV10's mean errors by pass marks that we fixed beforehand. Its measurements are mostly of small molecules, and its desorptions mostly of weakly bound ones, near 200 K. The 55 free-energy barriers to desorption from metals were 22% off, mostly too high, which passes, but is no better than guessing one value for all (rev-vdW-DF2 was 30% off, mostly too low, and misses). Without Au and Ag r²SCAN+rVV10's error is 32%, which would miss. The 31 on bare oxides and graphite were 18% off, which passes (rev-vdW-DF2 was 29% off, and misses). The 20 prefactors of desorption were 1.5 decades off, mostly too high, which only just passes, but is no better than guessing one value for all. The 16 free-energy barriers to a first reaction on metals were 26% off, mostly too low, which misses (rev-vdW-DF2 was 26% off, mostly too low, and misses). The 14 free-energy barriers to a layer's decomposition on metals were 51% off, mostly too high, which misses, and is no better than guessing one value for all (rev-vdW-DF2 was 50% off, and misses). The worst was four times too high, in a perfect layer that left its fragments no free site, and 3 more layers gave no value. The 10 chances that a precursor reacts at a collision were 4.2 decades off, too high in 8, which misses, and is no better than guessing one value for all (rev-vdW-DF2 was 4.0 decades off, too high in 8, and misses). About half of those references are our estimates from the dose that saturates a face, whereas the calculation is for its best site. The 12 chances that H₂ or CH₄ reacts at a collision with a metal were 1.6 decades off, too high in 12, which passes (rev-vdW-DF2 was 1.0 decades off, too high in 10, and passes). The 43 full layers' densities were 27% off, which misses. On metals the outcome was right for 42 of 43 molecules that react on heating, and 18 of 27 that leave whole, which misses. Another 5 of its slowest cases hadn't ended. No rate was checked for a precursor of Mo, Ru or Hf, on a native oxide, or for any precursor on a layer.", "Of 30 random early layers that were searched again, twice as hard and from another seed, 28 (nine on conductors) were compared in r²SCAN+rVV10, as the other two had since been given another form. The full layer's count changed in 10 (36%), by one molecule in seven and by two in three, so its density is rough. At the same coverage the mean energy of adding moved by 0.05 eV on average (4% of its mean size), either way. The first molecule's moved by over 0.1 eV in five, and by 0.69 eV (32%) at most.", "Every OH bridges two Zr, whereas half of those on the like face of HfO₂ are terminal, so the two differ in their sites as well as their cation.", "Every molecule takes one form, that of the first on the clean face, and counts only if it lies about as close to the face as that. Later reactions, such as further bonds to the face or cross-links, are left out, as are the barriers to adding each molecule. The cell holds a whole number of molecules, so the density comes in steps of 0.75 per nm². A real layer has disorder and gaps that so small a cell can't show.", "Energies are electronic ones, extrapolated to no smearing, with no zero-point, thermal or entropy terms and no spin–orbit coupling. They hold for this slab and coverage, and the slab's size wasn't varied for this case.", "These are calculated steps on ideal slabs, and no forecast of whether or where a film grows, even where the methods agree. A rule that we built on such steps called 22 of 50 published cases of selective deposition rightly (44%), where always saying “no selectivity” gets 25."], "coverages": {"about": "An energy of adding is the equation's, for each molecule that was added since the row before, and is negative where that is favourable. Heights are those of each molecule's top atom above the clean face's four highest heavy atoms. The hidden share and the widest opening (a circle's diameter) are of the molecules' van der Waals spheres, seen from straight above. The spacing is the mean distance to the nearest molecule's foot. Charges are Bader's, for each molecule's largest fragment. All but the energies are r²SCAN+rVV10's.", "in_order": [{"molecules": 0, "per_nm2": 0.0, "protons_on_the_face": {"O–H": 6}, "dipole_e_Å": -0.01, "levels_from_the_vacuum_eV": {"highest_filled": -6.53, "lowest_empty": -2.09}}, {"molecules": 1, "per_nm2": 0.8, "energy_of_adding_eV": {"r²SCAN+rVV10": -0.2, "rev-vdW-DF2": -0.17, "optB88-vdW": -0.24, "HSE06-D3(BJ)": -0.24, "ωB97M-V": -0.22}, "bonds_to_the_face": {"O–Zr": {"for_each_molecule": 2.0, "mean_Å": 2.21}}, "heights_Å": [2.8], "spacing_Å": 12.0, "hidden_share": 0.13, "widest_opening_Å": 9.6, "charge_e": -0.7, "protons_on_the_face": {"O–H": 5}, "dipole_e_Å": 0.12, "levels_from_the_vacuum_eV": {"highest_filled": -6.35, "lowest_empty": -1.93}}, {"molecules": 2, "per_nm2": 1.5, "bonds_to_the_face": {"O–Zr": {"for_each_molecule": 2.0, "mean_Å": 2.21}}, "heights_Å": [2.8, 2.8], "spacing_Å": 6.8, "hidden_share": 0.27, "widest_opening_Å": 8.2, "charge_e": -0.71, "protons_on_the_face": {"O–H": 4}, "dipole_e_Å": 0.24, "levels_from_the_vacuum_eV": {"highest_filled": -6.18, "lowest_empty": -1.77}}, {"molecules": 3, "per_nm2": 2.3, "bonds_to_the_face": {"O–Zr": {"for_each_molecule": 1.7, "mean_Å": 2.16}}, "heights_Å": [2.8, 2.8, 3.3], "spacing_Å": 4.2, "hidden_share": 0.39, "widest_opening_Å": 6.8, "charge_e": -0.69, "protons_on_the_face": {"O–H": 3}, "dipole_e_Å": 0.18, "levels_from_the_vacuum_eV": {"highest_filled": -6.05, "lowest_empty": -1.86}}, {"molecules": 4, "per_nm2": 3.0, "bonds_to_the_face": {"O–Zr": {"for_each_molecule": 1.8, "mean_Å": 2.17}}, "heights_Å": [2.8, 2.8, 2.9, 3.3], "spacing_Å": 4.1, "hidden_share": 0.51, "widest_opening_Å": 4.4, "charge_e": -0.69, "protons_on_the_face": {"O–H": 2}, "dipole_e_Å": 0.3, "levels_from_the_vacuum_eV": {"highest_filled": -5.79, "lowest_empty": -1.69}}, {"molecules": 5, "per_nm2": 3.8, "bonds_to_the_face": {"O–Zr": {"for_each_molecule": 1.6, "mean_Å": 2.14}}, "heights_Å": [2.8, 2.8, 2.9, 3.3, 3.3], "spacing_Å": 3.9, "hidden_share": 0.63, "widest_opening_Å": 3.4, "charge_e": -0.69, "protons_on_the_face": {"O–H": 1}, "dipole_e_Å": 0.26, "levels_from_the_vacuum_eV": {"highest_filled": -5.8, "lowest_empty": -1.75}}, {"molecules": 6, "per_nm2": 4.5, "is": "the full layer", "bonds_to_the_face": {"O–Zr": {"for_each_molecule": 1.8, "mean_Å": 2.23}}, "heights_Å": [2.7, 2.8, 2.9, 2.9, 3.3, 3.3], "spacing_Å": 3.6, "hidden_share": 0.75, "widest_opening_Å": 2.5, "charge_e": -0.69, "dipole_e_Å": 0.34, "levels_from_the_vacuum_eV": {"highest_filled": -5.67, "lowest_empty": -1.65}}]}, "full_layer": {"criterion": "By our own criterion the layer is full once further molecules would each gain over 0.8 eV less than the first, on average. That is, roughly and within bounds of our own, how much more weakly a molecule could bind and still be taken up and stay at 200 °C.", "molecules": 6, "per_nm2": 4.5, "beyond": "The search saw no open site left of the sort that this form needs.", "count_by_each_method_among_the_listed_coverages": {"r²SCAN+rVV10": 6, "rev-vdW-DF2": 6, "optB88-vdW": 6, "HSE06-D3(BJ)": 6, "ωB97M-V": 6}}, "values": [{"quantity": "the energy of adding the first molecule", "eV": {"r²SCAN+rVV10": -0.2, "rev-vdW-DF2": -0.17, "optB88-vdW": -0.24, "HSE06-D3(BJ)": -0.24, "ωB97M-V": -0.22}, "agreement": "The slab's 5 methods with dispersion agree on the sign, and span 0.07 eV, or 35% of r²SCAN+rVV10's value."}, {"quantity": "the mean energy of adding a molecule, up to the full layer", "eV": {"r²SCAN+rVV10": -0.18, "rev-vdW-DF2": -0.17, "optB88-vdW": -0.25, "HSE06-D3(BJ)": -0.25, "ωB97M-V": -0.22}, "agreement": "The slab's 5 methods with dispersion agree on the sign, and span 0.08 eV, or 44% of r²SCAN+rVV10's value."}], "structure": {"about": "The full layer as r²SCAN+rVV10 relaxed it, in Å, without the hydrogens on carbon. The vacuum lies along +z.", "cell_in_the_plane": [[11.97, 0.0], [-4.98, 11.11]], "molecules": ["C 0.50 10.83 17.90; C 1.63 10.52 16.95; O 1.11 10.06 15.71", "C -0.42 3.53 17.78; C 0.82 3.16 16.99; O 0.44 2.64 15.72", "C 1.72 6.99 18.58; C 1.20 6.90 17.16; O 2.19 6.39 16.31", "C -4.66 10.84 17.58; C -3.18 10.79 17.21; O -2.98 10.91 15.82", "C 7.38 3.33 18.56; C 6.86 3.21 17.14; O 7.85 2.71 16.29", "C 6.18 7.16 17.86; C 7.31 6.83 16.92; O 6.80 6.37 15.68"], "atoms_of_the_face_that_they_are_bonded_to": "Zr 1.57 1.75 14.12; Zr 2.21 9.21 14.04; Zr 7.89 5.50 14.02; Zr 7.73 2.10 14.37; Zr -3.55 9.53 14.25; Zr 2.09 5.82 14.38; Zr -1.23 3.60 14.66; Zr 5.10 7.31 14.66; Zr -0.63 11.03 14.73"}, "run_times": ["search for a layer's packing with the learned potential PET-MAD and D3(BJ), 7 runs (134 to 182 atoms): 5 to 357 s each on 32 vCPUs (Intel Xeon).", "r²SCAN+rVV10 relaxation, with the learned potential PET-MAD choosing the steps, 3 runs (126 to 156 atoms): 34 to 93 s each on 16 vCPUs (AMD EPYC).", "r²SCAN+rVV10 single point, with a search for lower electronic states, 9 runs (126 to 162 atoms): 77 to 223 s each on 16 vCPUs (AMD EPYC).", "anneals by molecular dynamics, and relaxations with a learned potential, and not DFT, 6 runs (132 to 162 atoms): 119 to 186 s each on one shared H100.", "r²SCAN+rVV10 start of a relaxation, with the learned potential PET-MAD choosing the steps, 30 runs (132 to 162 atoms): 36 to 152 s each on 16 vCPUs (AMD EPYC, Intel Xeon).", "r²SCAN+rVV10 relaxation of a molecule in the DFT code, with the learned potential PET-MAD choosing the steps, 2 runs (3 to 9 atoms): 31 to 35 s each on 8 vCPUs (AMD EPYC, Intel Xeon).", "r²SCAN+rVV10 single point of a molecule in the DFT code, with a search for lower electronic states, 2 runs (3 to 9 atoms): 17 to 26 s each on 8 vCPUs (AMD EPYC, Intel Xeon).", "search for a layer's weakest molecule with the learned potential PET-MAD and D3(BJ) (174 atoms): 54 s on 16 vCPUs (AMD EPYC).", "rev-vdW-DF2 single point, with a search for lower electronic states, 7 runs (126 to 162 atoms): 61 to 170 s each on 16 vCPUs (AMD EPYC, Intel Xeon).", "optB88-vdW single point, with a search for lower electronic states, 7 runs (126 to 162 atoms): 50 to 169 s each on 16 vCPUs (AMD EPYC, Intel Xeon).", "HSE06-D3(BJ) single point, with a search for lower electronic states (126 atoms): 24 s on one H100.", "ωB97M-V single point, with a search for lower electronic states (126 atoms): 45 s on one H100.", "HSE06-D3(BJ) single point, with a search for lower electronic states, 6 runs (132 to 162 atoms): 418 to 1,517 s each on 16 vCPUs (AMD EPYC, Intel Xeon).", "ωB97M-V single point, with a search for lower electronic states, 6 runs (132 to 162 atoms): 1,505 to 3,353 s each on 16 vCPUs (AMD EPYC, Intel Xeon).", "rev-vdW-DF2 single point of a molecule in the DFT code, with a search for lower electronic states, 2 runs (3 to 9 atoms): 14 to 15 s each on 8 vCPUs (AMD EPYC).", "optB88-vdW single point of a molecule in the DFT code, with a search for lower electronic states, 2 runs (3 to 9 atoms): 14 to 16 s each on 8 vCPUs (AMD EPYC).", "HSE06-D3(BJ) single point of a molecule in the DFT code, with a search for lower electronic states, 2 runs (3 to 9 atoms): 15 to 16 s each on 8 vCPUs (AMD EPYC).", "ωB97M-V single point of a molecule in the DFT code, with a search for lower electronic states, 2 runs (3 to 9 atoms): 41 to 45 s each on 8 vCPUs (AMD EPYC)."]}